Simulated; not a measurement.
{"formula": "CePO4", "space_group": "P2_1/c", "property": "the elastic constants, and the bulk, shear and Young's moduli", "method": {"name": "small strains, starting from the crystal as relaxed in revPBE+D3", "program": "our DFT code", "run_in": "revPBE+D3", "as_run": ["Our DFT code strained the relaxed crystal, in revPBE+D3."], "in_general": "The cell is strained slightly along each independent direction, its atoms are relaxed, and the elastic constants are read from the stresses, in the ground state's own method and magnetic order. The moduli are Hill's means for a dense polycrystal at 0 K. They say how a perfect crystal gives at first, and nothing of when it yields or breaks. Our DFT code, VASP or ABINIT gives the forces and stresses, and our own scripts fit the constants to them. Outside our DFT code they also relax the atoms, and they correct VASP's stress for its cutoff.", "caveats": ["A shear can turn the partly filled f orbitals, and so soften the crystal far more here than it really does, or even make it seem unstable."]}, "notes": ["Our DFT code strained the relaxed crystal, in revPBE+D3.", "A shear can turn the partly filled f orbitals, and so soften the crystal far more here than it really does, or even make it seem unstable."], "values": {"bulk_modulus_in_GPa": 109, "shear_modulus_in_GPa": 51, "Young's_modulus_in_GPa": 133}, "structure": {"cell": {"a": 6.484, "b": 7.042, "c": 8.232, "beta": 126.33}, "sites": [["Ce", "4e", 0.1828, 0.1587, 0.2836], ["P", "4e", 0.3093, 0.6629, 0.1958], ["O", "4e", 0.1181, 0.6667, 0.6176], ["O", "4e", 0.1928, 0.5058, 0.251], ["O", "4e", 0.3341, 0.6052, 0.0258], ["O", "4e", 0.413, 0.2124, 0.1256]], "relaxed_in": "revPBE+D3", "starting_structure": "a measured one from the Crystallography Open Database"}, "notes_on_the_results": {"notes": ["Elastic constants in GPa (atoms relaxed under strains of about 1%, x along a and y in the plane of a and b): C₁₁ = 234, C₁₂ = 67.2, C₁₃ = 66.1, C₂₂ = 196, C₂₃ = 68.2, C₃₃ = 172, C₄₄ = 48.7, C₅₅ = 43.5, C₆₆ = 43.0, C₁₅ = −1.3, C₂₅ = −16.9, C₃₅ = −14.9, C₄₆ = −12.2.", "A polycrystal, by Hill's mean: bulk modulus 109 GPa, shear modulus 51.3 GPa, Young's modulus 133 GPa, Poisson's ratio 0.30."]}, "run_times": {"this_calculation": ["Our DFT code, revPBE+D3 relaxation in a fixed cell for the elastic constants, 9 runs (24 atoms, 8×8×8 k-mesh, spin-polarised): from 4.8 min (4 steps) to 20 min (7 steps) on 16 vCPUs (AMD EPYC), summing to 1.8 h."]}}